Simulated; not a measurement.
{"formula": "C6H6AgNO4", "space_group": "P2_1/c", "property": "band gap", "method": {"name": "HSE06, without phonons or spin–orbit coupling, but for the values that name the coupling", "program": "dft", "known_error": "In our tests on 80 compounds of Cu or Ag, HSE06 missed the measured gap by 0.35 eV on average, and was usually too narrow."}, "notes": ["HSE06's band edges were sought on its k-mesh, at points where the ground state's bands lie at or near their edges, and where its own levels pointed to a narrower gap. So a place that symmetry doesn't fix is usually taken from those bands, and is only rough.", "Coordinates of k are in the reciprocal axes of the conventional cell."], "caution": "The crystal's structure or ground state is in some doubt; see the notes after the results.", "values": {"band_gap_eV": 3.15, "gap_type": "indirect, but nearly direct", "valence_top_at": "near k = (0.21, 0, 0.45)", "conduction_bottom_at": "zone-boundary point k = (0.5, 0, 0)", "least_direct_gap_eV": 3.17, "least_direct_gap_at": "zone-boundary point k = (0.5, 0, 0)", "band_gap_with_spin_orbit_eV": 3.13}, "structure": {"cell": {"a": 3.455, "b": 17.269, "c": 11.396, "beta": 93}, "sites": [["Ag", "4e", 0.1899, 0.0294, 0.4075], ["C", "4e", 0.1549, 0.708, 0.4484], ["C", "4e", 0.1487, 0.647, 0.9229], ["C", "4e", 0.2266, 0.635, 0.4065], ["C", "4e", 0.2344, 0.7269, 0.8817], ["C", "4e", 0.3951, 0.7379, 0.7733], ["C", "4e", 0.4621, 0.6884, 0.2336], ["O", "4e", 0.0139, 0.141, 0.481], ["O", "4e", 0.1691, 0.0824, 0.867], ["O", "4e", 0.2468, 0.5923, 0.8576], ["O", "4e", 0.4386, 0.5561, 0.2602], ["N", "4e", 0.3749, 0.6259, 0.2994], ["H", "4e", 0.0299, 0.7131, 0.5331], ["H", "4e", 0.021, 0.5887, 0.698], ["H", "4e", 0.1671, 0.5826, 0.4542], ["H", "4e", 0.3071, 0.0363, 0.8432], ["H", "4e", 0.4128, 0.1754, 0.3491], ["H", "4e", 0.4741, 0.6888, 0.7201]], "relaxed_in": "r²SCAN+rVV10", "starting_structure": "a measured one from the Crystallography Open Database"}, "ground_state": {"method": "r²SCAN+rVV10", "program": "dft", "energy_above_hull_meV_per_atom": 301, "band_gap_eV": 1.99, "magnetic_order": "none"}, "notes_on_the_results": {"notes": ["The gap with spin–orbit coupling is HSE06's, less the 0.02 eV that the coupling takes from the gap in r²SCAN on this structure.", "The remaining notes are on the crystal's structure and ground state.", "Its volume ends 6% smaller than in the measured structure from which it began.", "The crystal's strongest bonds, judged by their lengths, formed layers before its relaxation, and now form a three-dimensional network."]}, "run_times": {"this_property": ["HSE06 single point with band energies (72 atoms, 14 k-points, bands at 8 k-points): 39 s on 32 vCPUs (AMD EPYC).", "r²SCAN single point, 2 runs (72 atoms): 12 s (16 k-points) and 24 s (72 k-points) on 16 vCPUs (AMD EPYC).", "r²SCAN single point with band energies, 2 runs (72 atoms, 16 k-points): 24 s (bands at 47 k-points) and 37 s (bands at 52 k-points) on 16 vCPUs (AMD EPYC).", "r²SCAN+SOC single point with band energies (72 atoms, 16 k-points, with a search for the band edges over many further k-points): 34 s on 16 vCPUs (AMD EPYC).", "Together these used 56 vCPU-minutes.", "Of these, the runs added for a study of the band edges with spin–orbit coupling (methods run: r²SCAN, r²SCAN+SOC) used 35 vCPU-minutes.", "A calculation may also rest on runs that weren't added for it."]}}